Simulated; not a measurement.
{"material": "amorphous Hf₄₀Zr₃₅Ta₂₅ oxide", "family": "amorphous high-κ oxides", "design": {"base": "Ta", "second": "Hf", "second_percent": 40, "third": "Zr", "third_percent": 35, "fourth": null, "fourth_percent": 0, "nitrogen": 0}, "nominal_atomic_percent": {"Hf": 12.8, "O": 68.0, "Ta": 8.0, "Zr": 11.2}, "method": "One cell of this glass, which learned potentials quenched from the melt and DFT then relaxed. One cell's values scatter about the glass's. Springs kept the hot anions from pairing. So fast a quench leaves more disorder than a real glass has, and the composition may really crystallise or unmix. VASP then calculated the cells in r²SCAN+rVV10 at one k-point, without spin. A cell counts as relaxed if no force is over 0.15 eV/Å. A learned potential proposes how the ions follow a strain or a field, and directions in which it slides are pinned. That can leave one cell's modulus a fifth too high. The moduli are Voigt's averages, an upper bound. Neighbours are counted within 1.32 times the cation's usual distance to its three nearest anions, and their means are over the cations. The mean bond length averages each kind of bond's median. The formation energy is from the elements' crystals and molecules, whose runs had their own cutoff and k-meshes, with no correction. The electrons' responses are plain r²SCAN's. The spectrum is of independent electrons on a finer mesh, with the empty bands raised by HSE06's shift. Tauc's line is fitted where α is 30,000 to 200,000 per cm, and no gap is given where it ends well below the cells' lowest transitions. The index is at 633 nm, from ε∞ in a finite field, with that spectrum's dispersion.", "check_against_measurements": {"summary": "Against measurements on dense films and bulk glasses of oxides and oxynitrides, this method's mean error, and its root-mean-square error in a change, were: density 1% low and 5% (45 cases); Young's modulus 18% low and 21% (29 cases); index 1% high and 3% (34 cases); dielectric constant κ 3% low and 37% (76 cases); Tauc gap 13% low and 23% (31 cases, and 1 with no value). Over amorphous materials of all sorts, they were 1% high and 2% for 50 bond lengths, and 1% high and 13% for 53 coordination numbers. No formation energy or thermal conductivity was compared.", "properties": {"density": {"bar": "met", "least_change_taken_as_resolved": "12%"}, "Young's modulus": {"bar": "missed, with an error in a change of 21% (23% among films), against a bar of 11% and 64% for predicting no change", "least_change_taken_as_resolved": "26%"}, "refractive index": {"bar": "missed, with an error in a change of 4.1% among films, against a bar of 3.5% and 19% for predicting no change", "least_change_taken_as_resolved": "7%"}, "dielectric constant κ": {"bar": "missed, with an error in a change of 37% (45% among films), against a bar of 15% and 90% for predicting no change", "least_change_taken_as_resolved": "57%"}, "Tauc gap": {"bar": "missed, with an error in a change of 23%, against a bar of 9% and 39% for predicting no change", "least_change_taken_as_resolved": "26%"}, "mean bond length": {"bar": "missed, with an error in a change of 2.7% among films, against a bar of 2% and 22% for predicting no change", "least_change_taken_as_resolved": "4%"}, "mean coordination number": {"bar": "missed, with an error in a change of 13% (15% among films), against a bar of 10% and 69% for predicting no change", "least_change_taken_as_resolved": "17%"}}}, "known_limit": "In the comparison with measurements, five of nine films with much La or Zr had a calculated κ of 1.6 to 1.8 times the measured one, though two of LaLuO₃ had a third too little. So a rise in κ that comes from adding either may not be real.", "atoms_in_the_cell": {"Hf": 12, "O": 66, "Ta": 8, "Zr": 11}, "density_g_per_cm3": 7.763, "youngs_modulus_gpa": 144.085, "mean_coordination": 6.258, "mean_bond_length_angstrom": 2.078, "formation_energy_ev_per_atom": -3.525, "static_dielectric_constant": 19.92, "refractive_index": 2.15, "tauc_gap_ev": 4.987, "bulk_modulus_gpa": 137.482, "shear_modulus_gpa": 54.358, "electronic_dielectric_constant": 4.464, "hse06_gap_between_levels_at_gamma_ev": 4.843, "failures": [], "structure_from_the_learned_potential": {"cubic_cell_side_angstrom": 10.659, "positions_angstrom": {"Hf": [[8.161, 7.284, 6.547], [3.917, 10.069, 1.115], [2.019, 9.213, 6.227], [8.964, 8.454, 1.457], [0.815, 6.154, 1.003], [6.223, 7.732, 10.273], [9.858, 3.033, 2.431], [2.537, 3.155, 2.492], [8.974, 10.468, 4.144], [1.329, 10.646, 2.868], [4.07, 6.371, 2.017], [1.002, 2.045, 5.676]], "O": [[0.066, 5.235, 9.914], [5.66, 9.553, 9.38], [5.863, 5.434, 2.663], [7.591, 5.301, 6.487], [3.389, 4.865, 3.228], [4.126, 1.968, 8.765], [10.14, 9.806, 2.421], [9.001, 0.336, 9.054], [7.738, 9.109, 3.001], [2.752, 6.045, 0.41], [2.921, 0.146, 10.179], [2.519, 10.41, 4.611], [7.786, 4.614, 10.106], [10.459, 3.372, 4.569], [2.558, 2.272, 7.001], [4.847, 8.225, 1.079], [9.596, 5.941, 4.994], [0.794, 8.408, 4.739], [0.166, 0.553, 4.507], [3.398, 7.805, 6.321], [10.033, 6.879, 2.389], [0.242, 3.414, 7.03], [9.821, 5.983, 7.446], [9.513, 2.884, 0.501], [8.698, 3.599, 7.924], [2.635, 2.355, 4.444], [1.058, 2.112, 9.387], [0.587, 8.618, 7.553], [5.362, 5.856, 0.29], [7.683, 9.363, 0.127], [9.004, 0.946, 6.153], [1.9, 6.834, 2.682], [4.932, 1.717, 5.845], [7.998, 3.322, 5.153], [6.484, 3.134, 1.272], [2.271, 9.284, 1.778], [4.855, 9.908, 5.418], [6.728, 0.071, 7.57], [4.501, 7.359, 3.839], [7.013, 0.453, 4.477], [1.576, 5.667, 5.12], [3.228, 10.161, 7.587], [0.907, 0.405, 7.141], [3.349, 5.127, 7.23], [5.086, 4.692, 5.39], [8.928, 8.305, 8.205], [5.677, 0.729, 0.576], [7.014, 6.57, 8.546], [5.163, 10.262, 2.952], [0.809, 4.391, 2.01], [1.786, 6.779, 8.739], [6.351, 8.166, 6.362], [0.844, 1.863, 2.252], [3.193, 0.987, 2.396], [8.584, 1.463, 2.77], [10.398, 7.723, 10.587], [4.616, 7.505, 8.797], [7.234, 6.921, 4.502], [5.234, 2.238, 3.397], [7.664, 6.891, 0.926], [6.333, 3.18, 7.224], [8.926, 9.024, 5.657], [8.307, 4.556, 2.65], [5.132, 4.335, 8.954], [6.923, 2.06, 9.485], [3.536, 3.247, 0.784]], "Ta": [[10.629, 7.124, 8.724], [7.11, 5.003, 1.235], [9.499, 4.292, 6.083], [2.399, 1.054, 8.609], [7.06, 4.654, 8.361], [0.503, 6.758, 4.022], [7.155, 0.236, 9.493], [4.176, 0.809, 4.32]], "Zr": [[5.105, 2.664, 10.44], [6.05, 8.657, 4.25], [7.089, 1.615, 6.167], [4.313, 3.327, 7.05], [6.571, 1.252, 2.421], [3.529, 6.011, 5.242], [3.587, 5.933, 9.153], [5.003, 9.159, 7.447], [6.862, 4.993, 4.428], [10.151, 3.376, 9.41], [9.672, 10.092, 7.391]]}}, "structure_relaxed_by_dft": {"cubic_cell_side_angstrom": 10.651, "positions_angstrom": {"Hf": [[8.161, 7.277, 6.534], [3.909, 10.047, 1.118], [2.013, 9.197, 6.221], [8.96, 8.45, 1.447], [0.816, 6.158, 1.002], [6.226, 7.724, 10.262], [9.85, 3.027, 2.441], [2.521, 3.16, 2.498], [8.971, 10.452, 4.129], [1.328, 10.63, 2.879], [4.071, 6.368, 2.017], [1.004, 2.036, 5.681]], "O": [[0.069, 5.245, 9.902], [5.67, 9.538, 9.371], [5.86, 5.43, 2.665], [7.58, 5.292, 6.481], [3.387, 4.863, 3.235], [4.12, 1.964, 8.766], [10.134, 9.796, 2.42], [9.013, 0.357, 9.051], [7.731, 9.104, 2.988], [2.751, 6.056, 0.413], [2.913, 0.112, 10.164], [2.515, 10.428, 4.633], [7.792, 4.601, 10.093], [10.454, 3.361, 4.57], [2.559, 2.261, 6.994], [4.861, 8.21, 1.089], [9.579, 5.943, 4.993], [0.8, 8.432, 4.702], [0.166, 0.547, 4.509], [3.4, 7.803, 6.322], [10.023, 6.877, 2.386], [0.25, 3.413, 7.035], [9.806, 5.973, 7.44], [9.522, 2.894, 0.507], [8.689, 3.595, 7.901], [2.636, 2.358, 4.438], [1.067, 2.125, 9.388], [0.573, 8.608, 7.528], [5.367, 5.841, 0.292], [7.688, 9.366, 0.123], [9.001, 0.953, 6.136], [1.907, 6.826, 2.682], [4.928, 1.708, 5.846], [7.981, 3.316, 5.14], [6.482, 3.128, 1.267], [2.271, 9.258, 1.791], [4.851, 9.897, 5.409], [6.745, 0.077, 7.558], [4.49, 7.362, 3.835], [7.009, 0.437, 4.464], [1.569, 5.674, 5.121], [3.226, 10.157, 7.567], [0.897, 0.405, 7.148], [3.338, 5.118, 7.218], [5.083, 4.676, 5.387], [8.917, 8.298, 8.205], [5.634, 0.734, 0.57], [6.999, 6.564, 8.553], [5.158, 10.252, 2.943], [0.802, 4.4, 2.031], [1.789, 6.798, 8.731], [6.356, 8.168, 6.362], [0.843, 1.86, 2.265], [3.191, 0.981, 2.395], [8.58, 1.458, 2.769], [10.392, 7.731, 10.588], [4.605, 7.503, 8.804], [7.226, 6.918, 4.51], [5.244, 2.239, 3.394], [7.67, 6.884, 0.916], [6.33, 3.167, 7.226], [8.924, 9.013, 5.65], [8.307, 4.551, 2.644], [5.122, 4.338, 8.942], [6.921, 2.064, 9.487], [3.52, 3.267, 0.788]], "Ta": [[10.61, 7.124, 8.719], [7.103, 4.997, 1.229], [9.498, 4.291, 6.083], [2.396, 1.043, 8.601], [7.047, 4.646, 8.352], [0.502, 6.761, 4.013], [7.157, 0.237, 9.477], [4.176, 0.803, 4.318]], "Zr": [[5.086, 2.662, 10.438], [6.05, 8.652, 4.245], [7.086, 1.622, 6.148], [4.308, 3.32, 7.041], [6.567, 1.243, 2.409], [3.529, 6.002, 5.235], [3.569, 5.929, 9.148], [4.99, 9.134, 7.444], [6.859, 4.98, 4.42], [10.143, 3.372, 9.396], [9.656, 10.091, 7.382]]}}, "run_times": ["melt and quench on the learned potential PET-MAD-S 1.6 (with VASP's single points, to correct its pressure), 6 runs (97 to 103 atoms): 5,312 to 8,362 s each on 4 vCPUs (AMD EPYC).", "r²SCAN+rVV10 relaxation in VASP, 6 runs (97 to 103 atoms): 232 to 1,437 s each on 16 vCPUs (AMD EPYC, Intel Xeon).", "r²SCAN response to a field in VASP, 4 runs (97 to 100 atoms): 1,029 to 2,185 s each on 16 vCPUs (AMD EPYC, Intel Xeon).", "r²SCAN+rVV10 force constants in VASP, 4 runs (97 to 100 atoms): 465 to 872 s each on 16 vCPUs (AMD EPYC, Intel Xeon).", "r²SCAN+rVV10 elastic constants in VASP, 6 runs (97 to 103 atoms): 553 to 1,453 s each on 16 vCPUs (AMD EPYC, Intel Xeon).", "HSE06 levels in VASP, 4 runs (97 to 100 atoms): 178 to 417 s each on 16 vCPUs (AMD EPYC).", "r²SCAN optical spectrum in VASP, 4 runs (97 to 100 atoms): 397 to 1,234 s each on 16 vCPUs (AMD EPYC)."]}